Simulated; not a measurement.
{"formula": "Cu2ZnSnS4", "space_group": "Pmn2_1", "property": "core-level binding energy in X-ray photoemission", "of": {"line": "Zn 2p3/2"}, "method": {"name": "HSE06 without the valence electrons' spin–orbit coupling, with a core electron taken out of one atom in a supercell of 32 atoms, and the valence electrons relaxed (ΔSCF)", "program": "dft", "known_error": "In our tests without moments, this calculation in HSE06 put 15 measured lines of elements past Ti too low by 0.4 to 2.8 eV, so only differences between one element's crystals should be set against measurements."}, "notes": ["The hole leaves the supercell charged. The DFT code adds 0.27 eV for its periodic images, with the electrons' permittivity of 8.3 to 9.3 that it gives in r²SCAN.", "Counted from the valence band's top, an energy tells as much of that top as of the atom's charge, and a spectrum that is counted from the Fermi level would lie higher.", "The energies are the calculation's own, with no measured line to set their scale. In the supercell, the DFT code's search for a lower state of the electrons was off. Satellites, vibrations and surfaces are left out.", "The remaining notes are on the crystal's structure and ground state.", "A real form can lie above another if it is made at high pressure or temperature. DFT can also misrank two forms, as r²SCAN puts rutile above anatase, and hcp Co above bcc.", "r²SCAN puts Cu's and Ag's filled d levels too high, so such a compound's gap is typically 0.6 to 1.1 eV too narrow, and can close."], "caution": "The crystal's structure or ground state is in some doubt; see the notes after the results.", "structure": {"cell": {"a": 7.607, "b": 6.615, "c": 6.304}, "sites": [["Cu", "4b", 0.2508, 0.1683, 0], ["Zn", "2a", 0, 0.3341, 0.4953], ["Sn", "2a", 0, 0.664, 0.9957], ["S", "2a", 0, 0.3177, 0.867], ["S", "2a", 0, 0.671, 0.383], ["S", "4b", 0.2432, 0.1554, 0.3628]], "relaxed_in": "r²SCAN", "starting_structure": "a calculated one from the Materials Project"}, "values": {"binding_energy_from_the_valence_band_top_eV": 1018.8, "counted_from": "the valence band's top"}, "ground_state": {"method": "r²SCAN", "program": "dft", "energy_above_hull_meV_per_atom": 10, "magnetic_order": "none"}, "notes_on_the_results": {"notes": ["The same calculation in plain r²SCAN gives 1024.70 eV. Part of that difference is the core's own, and alike in all of the element's crystals.", "The remaining notes are on the crystal's structure and ground state.", "Another structure of this formula, a measured one (COD 4328658) in space group I-4, lies 8 meV per atom below the crystal."]}, "run_times": {"this_property": ["HSE06 single point (16 atoms, 32 k-points): 40 s on 16 vCPUs (AMD EPYC).", "r²SCAN DFPT permittivity and Born charges with their ground state (16 atoms, 96 k-points, further k-points of its own for the field's response): 1.8 min on 16 vCPUs (AMD EPYC).", "pydefect, image-charge correction: 2 s on 4 vCPUs (AMD EPYC).", "HSE06 ΔSCF core-level binding energy from a ground state and a spin-polarised core-hole run (32 atoms, 16 k-points): 12 min on 32 vCPUs (AMD EPYC).", "r²SCAN single point (16 atoms, 32 k-points): 13 s on 4 vCPUs (AMD EPYC).", "r²SCAN ΔSCF core-level binding energy from a ground state and a spin-polarised core-hole run (32 atoms, 16 k-points): 69 s on 16 vCPUs (AMD EPYC).", "Together these used 7.3 vCPU-hours."]}}